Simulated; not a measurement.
{"formula": "SrAgP", "space_group": "P6_3/mmc", "property": "elastic stiffness", "method": {"name": "r²SCAN, from the stresses under strains of about 1% with the atoms relaxed, at 0 K", "program": "dft", "known_error": "In our tests of r²SCAN on semiconductors and insulators without moments, the bulk modulus was typically 6% from the measured one (167 crystals), and the shear modulus 4%, mostly too high (57)."}, "notes": ["The constants are the independent ones, in Voigt's notation, with x along a and y in the plane of a and b.", "The first three moduli are a polycrystal's, as Hill's means of Reuss's and Voigt's bounds, and they give the sound speeds and the Debye temperature. The hydrostatic bulk modulus is a single crystal's, in the limit of zero pressure. The minimum conductivity is Cahill's estimate of what vibrations alone would carry in the same solid fully disordered, at high temperature, and isn't the crystal's.", "An elastically stable crystal can still have unstable vibrations."], "structure": {"cell": {"a": 4.407, "c": 8.318}, "sites": [["Sr", "2a", 0, 0, 0], ["Ag", "2c", "1/3", "2/3", 0.25], ["P", "2d", "1/3", "2/3", 0.75]], "relaxed_in": "r²SCAN", "starting_structure": "a measured one from the Crystallography Open Database"}, "values": {"bulk_modulus_GPa": 61.7, "shear_modulus_GPa": 39.6, "young_modulus_GPa": 97.8, "poisson_ratio": 0.24, "elastically_stable": true, "elastic_constants_GPa": {"C11": 143, "C12": 48.4, "C13": 28.9, "C33": 83.5, "C44": 33.7}, "density_g_per_cm3": 5.38, "hydrostatic_bulk_modulus_GPa": 58.9, "bulk_modulus_bounds_GPa": [58.9, 64.5], "shear_modulus_bounds_GPa": [38.8, 40.4], "universal_anisotropy_index": 0.3, "bulk_over_shear_modulus": 1.56, "young_moduli_along_x_y_z_GPa": [121, 121, 74.7], "linear_compressibilities_along_x_y_z_per_TPa": [3.83, 3.83, 9.33], "longitudinal_sound_speed_km_per_s": 4.62, "transverse_sound_speed_km_per_s": 2.71, "mean_sound_speed_km_per_s": 3.01, "debye_temperature_K": 313, "minimum_lattice_thermal_conductivity_W_per_m_K": 0.68}, "ground_state": {"method": "r²SCAN", "program": "dft", "energy_above_hull_meV_per_atom": 0, "magnetic_order": "none"}, "notes_on_the_results": {"notes": ["The remaining notes are on the crystal's structure and ground state.", "At its size, the gap in r²SCAN is typically 20 to 40% too narrow, by our tests, and can be under half the real one."]}, "run_times": {"this_property": ["r²SCAN relaxation in a fixed cell for the elastic constants, 2 runs (6 atoms, 500 k-points, 1 step): 6 s each on 4 vCPUs (AMD EPYC).", "r²SCAN relaxation in a fixed cell for the elastic constants, 2 runs (6 atoms, 500 k-points): 14 s (3 steps) and 39 s (4 steps) on 16 vCPUs (AMD EPYC).", "Together these used 15 vCPU-minutes."]}}